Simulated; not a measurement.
{"formula": "GaCr3N2", "space_group": "Cmcm", "property": "altermagnetism and spin splitting", "method": {"name": "r²SCAN", "program": "dft", "known_error": "Its classing of a given order agreed with a second analysis for all 137 antiferromagnets in our tests, so it is as sure as the calculated order and structure."}, "notes": ["The remaining notes are on the crystal's structure and ground state.", "r²SCAN can give a metal moments that are too large, or that the real one lacks, and can choose the wrong order."], "structure": {"cell": {"a": 2.966, "b": 4.883, "c": 17.837}, "sites": [["Ga", "4c", 0, 0.022, 0.25], ["Cr", "4a", 0, 0, 0], ["Cr", "8f", 0, 0.3095, 0.633], ["N", "8f", 0, 0.3426, 0.069]], "relaxed_in": "r²SCAN", "starting_structure": "a calculated one from the Open Quantum Materials Database"}, "values": {"is_altermagnet": false, "largest_spin_moment_within_a_sphere_μB": 2.27, "best_other_order_less_best_altermagnet_meV_per_magnetic_atom": -74}, "ground_state": {"method": "r²SCAN", "program": "dft", "energy_above_hull_meV_per_atom": 22, "magnetic_order": "antiferromagnetic"}, "notes_on_the_results": {"notes": ["In the calculated order, spins are opposed in all of the Cr1–Cr2 pairs at 2.81 Å and in all of the Cr1–Cr1 pairs at 2.86 Å. An element's sites are numbered as they come in the structure. The real crystal's pattern can be another.", "It isn't an altermagnet, since a translation takes one spin's atoms to the other's, which makes the two spins' bands the same at every k-point. Of the orders that were searched, the best altermagnet lies 74 meV per Cr higher. That compares the best order of each sort on the structure and k-points of the search's rougher runs, and so leaves out what each gains by relaxing.", "The remaining notes are on the crystal's structure and ground state.", "The crystal's relaxation began in space group P6_3/mmc with 12 atoms in the primitive cell, and didn't keep that symmetry."]}}